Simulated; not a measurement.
{"formula": "La12ScMg3", "space_group": "P4/mmm", "property": "relaxed structure and formation energy", "method": {"name": "r²SCAN", "program": "dft", "known_error": "On alloys and other crystals with few anions or none in our tests, it missed measured formation enthalpies by 0.05 eV per atom and volumes by 1.5% on average. Its competing phases and elements may have used any of our builds. Put on one zero, their energies agreed within 0.13 meV per atom in nine of ten, but about one magnetic run in fifty ended in another state."}, "notes": ["A learned potential took the relaxation's first steps, and DFT finished it. No distortion of lower symmetry was looked for, except any that an order of spins or orbitals brings, so the crystal may be unstable against one.", "The hull is built from a list of measured and predicted phases of these elements, in the same method. Most of those were relaxed by a learned potential and then loosely by DFT, which in a few left the potential's cell as it was.", "In our tests the cohesive energies of 22 transition metals missed by 0.4 eV per atom on average, and a compound carries its elements' errors in proportion.", "The states at the Fermi level are averaged over about 0.1 eV.", "A label such as La1 counts that element's sites, in the structure's order.", "The formation energy is relative to double hcp La, hcp Sc (ferromagnetic in r²SCAN, unlike the real metal; the moments lower that metal by about 40 meV per Sc atom) and hcp Mg.", "Our list of phases has no other structure of this formula, so none was compared.", "r²SCAN can give a metal moments that are too large, or that the real one lacks, and can choose the wrong order."], "values": {"formation_energy_eV_per_atom": -0.022, "energy_above_hull_meV_per_atom": 39, "cohesive_energy_eV_per_atom": 3.54, "band_gap_eV": 0.0, "states_at_fermi_level_per_eV_per_atom": 1.04, "unenhanced_sommerfeld_coefficient_mJ_per_K2_per_mol_of_atoms": 2.45, "density_g_per_cm3": 5.39, "volume_Å3_per_atom": 34.37, "magnetic_order": "antiferromagnetic", "kind_of_order_is_decided_in_this_method": true, "net_moment_μB_per_formula_unit": 0.0, "dimensions_of_bonding": 3, "is_polar": false, "nearest_neighbours_Å": {"La–La": 3.63, "La–Mg": 3.64, "La–Sc": 3.65}, "neighbours": {"La1": "4 Sc at 3.65 Å and 8 La at 3.65 Å [cuboctahedron]", "La2, La3 and La5": "8 La at 3.63 to 3.68 Å and 4 Mg at 3.64 to 3.65 Å [cuboctahedron]", "La4": "8 La (6 at 3.65 and 2 at 3.68 Å), 2 Sc at 3.65 Å and 2 Mg at 3.67 Å [cuboctahedron]", "Sc": "12 La at 3.65 Å [cuboctahedron]", "Mg1 and Mg2": "12 La at 3.64 to 3.67 Å [cuboctahedron]"}, "lowest_mixture_of_other_formulas": [{"formula": "La4Mg", "space_group": "I4/mmm", "share_of_atoms": 0.938, "formation_energy_eV_per_atom": -0.065, "structure_is_from": "the Materials Project"}, {"formula": "Sc", "share_of_atoms": 0.062}], "energy_above_that_mixture_meV_per_atom": 39}, "structure": {"cell": {"a": 5.161, "c": 20.647}, "sites": [["La", "1a", 0, 0, 0], ["La", "1b", 0, 0, 0.5], ["La", "2g", 0, 0, 0.2521], ["La", "4i", 0, 0.5, 0.125], ["La", "4i", 0, 0.5, 0.3757], ["Sc", "1c", 0.5, 0.5, 0], ["Mg", "1d", 0.5, 0.5, 0.5], ["Mg", "2h", 0.5, 0.5, 0.2515]], "relaxed_in": "r²SCAN", "before_relaxation": {"source": "a calculated one from the Alexandria database", "space_group": "P4/mmm", "cell": {"a": 5.116, "c": 20.548}, "sites": [["La", "1a", 0, 0, 0], ["La", "1b", 0, 0, 0.5], ["La", "2g", 0, 0, 0.2491], ["La", "4i", 0, 0.5, 0.1238], ["La", "4i", 0, 0.5, 0.3749], ["Sc", "1c", 0.5, 0.5, 0], ["Mg", "1d", 0.5, 0.5, 0.5], ["Mg", "2h", 0.5, 0.5, 0.2509]]}}, "run_times": {"relaxation_and_ground_state": ["The learned potential PET-MAD, first guess at the structure, which DFT may not use (16 atoms): 9 s on 4 vCPUs (AMD EPYC).", "r²SCAN single point, 3 runs (16 atoms): from 17 s (64 k-points, light settings) to 64 s (32 k-points, spin-polarised) on 4 vCPUs, summing to 2.2 min.", "r²SCAN single point, 10 runs (spin-polarised): from 18 s (16 atoms, 100 k-points, light settings) to 4.8 min (32 atoms, 243 k-points) on 16 vCPUs (AMD EPYC), summing to 14 min.", "r²SCAN relaxation, 2 runs (spin-polarised, 4 steps): 64 s (16 atoms, 72 k-points) and 2.0 min (32 atoms, 49 k-points) on 16 vCPUs (AMD EPYC).", "r²SCAN single point with band energies (32 atoms, 243 k-points, bands at 49 k-points, spin-polarised): 6.6 min on 16 vCPUs (AMD EPYC).", "Together these used 6.4 vCPU-hours."]}}